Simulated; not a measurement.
{"formula": "PbSmInBr6", "space_group": "P-31c", "property": "band gap", "method": {"name": "HSE06, without phonons or spin–orbit coupling, but for the values that name the coupling", "program": "Our DFT code (and our DFT code for the ground state's spin–orbit coupling)", "known_error": "In our tests on ten halides of Tl or Pb, HSE06 without spin–orbit coupling missed the measured gap by 0.3 eV on average, either way."}, "notes": ["HSE06's band edges were sought on its k-mesh, at points where the ground state's bands lie at or near their edges, and where its own levels pointed to a narrower gap. So a place that symmetry doesn't fix is usually taken from those bands, and is only rough.", "Real 4f levels can lie within the gap, and absorb light below it.", "In our tests on five halides of Tl or Pb, HSE06's gap with the coupling was 0.4 to 1.0 eV narrower than the measured one.", "Coordinates of k are in the reciprocal axes of the conventional cell.", "The remaining notes are on the crystal's structure and ground state.", "Sm is calculated as trivalent, with its 4f electrons held in the core, so their moment and levels are left out. Its PAW file is pslibrary's, regenerated with an added f projector that was set by agreement with VASP.", "Sm's empty 4f level may really lie below the conduction band, and narrow the gap."], "values": {"band_gap_eV": 3.72, "gap_type": "indirect", "valence_top_at": "Γ", "conduction_bottom_at": "near k = (0.36, 0.27, 0.25)", "least_direct_gap_eV": 3.78, "least_direct_gap_at": "Γ", "band_gap_with_spin_orbit_eV": 3.09, "least_direct_gap_with_spin_orbit_eV": 3.09}, "structure": {"cell": {"a": 7.595, "c": 13.392}, "sites": [["Pb", "2c", "1/3", "2/3", 0.25], ["Sm", "2d", "2/3", "1/3", 0.25], ["In", "2b", 0, 0, 0], ["Br", "12i", 0.0162, 0.3718, 0.6264]], "relaxed_in": "r²SCAN+rVV10", "starting_structure": "a calculated one from the Alexandria database"}, "ground_state": {"method": "r²SCAN+rVV10", "program": "Our DFT code, and our DFT code for spin–orbit coupling", "energy_above_hull_meV_per_atom": 56, "band_gap_eV": 3.24, "band_gap_with_spin_orbit_eV": 2.61, "magnetic_order_without_4f_moments": "none"}, "notes_on_the_results": {"notes": ["The gap with spin–orbit coupling is HSE06's, less the 0.63 eV that the coupling takes from the gap in r²SCAN+rVV10 on this structure. That is only an estimate. The least direct gap with it is estimated in the same way. HSE06 itself wasn't run with the coupling, which the build that ran it can't add with 4f electrons in the core.", "The remaining notes are on the crystal's structure and ground state.", "The earlier builds can't add it with PAW files that hold 4f electrons in the core. The two runs' gaps are 2.61 eV with the coupling and 3.24 eV without it, and the gap that is given adds that change to the ground state's own."]}, "run_times": {"this_property": ["Our DFT code, HSE06 single point with band energies (18 atoms, 12 k-points, bands at 3 k-points): 3.0 min on 16 vCPUs (Intel Xeon)."]}}